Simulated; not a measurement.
{"material": "amorphous Si₉₁H₉ at 2.272 g/cm³", "nominal_atomic_percent": {"H": 9.0, "Si": 91.0}, "how_its_cells_were_made": "Learned potentials (NEPs) cooled 6 melts of about 110 atoms (starting temperature 2000 to 2100 K) at 4.5 to 290 K/ps, at the stated density. Of several coolings of each, the amorphous one of lowest energy was annealed by the learned potential PET-MAD. The amorphous ones were 4 from NEP89 and 2 from the NEP fitted to PBEsol. VASP, in r²SCAN+rVV10 without spin, then relaxed each glass's atoms at 0 K. Springs hindered gas molecules from forming while it was hot. The density is an input. So fast a quench leaves far more dangling bonds than a real film has, and the composition may really crystallise or unmix.", "cell": "Number 5 of 6. One cell's values scatter about the glass's.", "atoms_in_the_cell": {"H": 10, "Si": 100}, "structure": {"method": "A learned potential's quench, last relaxed in r²SCAN+rVV10 by our DFT code.", "cubic_cell_side_angstrom": 12.724, "positions_angstrom": {"H": [[6.85, 5.76, 6.33], [6.73, 1.34, 10.71], [5.1, 2.51, 8.73], [9.47, 1.6, 12.22], [6.52, 4.44, 8.75], [1.06, 9.22, 7.39], [9.65, 9.59, 0.34], [10.55, 9.96, 2.24], [8.86, 5.96, 12.35], [11.3, 5.65, 6.16]], "Si": [[9.4, 0.05, 2.22], [3.58, 10.32, 5.52], [2.95, 12.15, 0.57], [1.35, 6.46, 5.88], [2.93, 5.49, 9.07], [10.34, 7.92, 10.46], [7.96, 9.09, 8.2], [5.54, 10.23, 11.15], [4.58, 8.18, 10.3], [8.06, 5.37, 2.63], [5.72, 10.6, 2.69], [6.28, 12.37, 7.78], [4.53, 12.3, 11.62], [0.54, 1.4, 2.91], [7.11, 10.93, 9.5], [10.52, 3.33, 4.56], [1.47, 5.74, 0.61], [4.07, 3.17, 1.61], [3.2, 0.46, 9.94], [3.89, 4.27, 10.87], [10.33, 7.56, 3.93], [12.02, 6.72, 6.96], [12.54, 3.55, 3.41], [8.91, 6.66, 0.94], [9.73, 11.94, 6.18], [8.79, 11.38, 4.03], [8.77, 12.23, 10.66], [8.26, 3.62, 10.25], [5.08, 3.77, 3.64], [5.77, 3.52, 7.86], [11.01, 6.18, 9.04], [11.09, 6.82, 1.71], [4.58, 8.58, 7.94], [12.27, 12.71, 12.21], [12.29, 0.23, 8.75], [0.12, 9.75, 4.38], [12.27, 4.83, 1.51], [9.44, 5.44, 4.54], [12.23, 4.61, 10.22], [11.74, 3.66, 12.31], [1.25, 11.16, 12.04], [6.42, 8.94, 6.41], [8.15, 5.01, 6.46], [11.18, 2.37, 9.04], [3.99, 0.15, 7.83], [11.72, 7.81, 12.35], [5.16, 6.8, 0.93], [2.66, 1.49, 6.28], [1.34, 4.31, 5.01], [2.25, 1.57, 1.3], [6.7, 10.32, 0.52], [11.9, 0.17, 6.38], [3.63, 7.03, 6.4], [6.62, 12.3, 4.07], [1.52, 7.74, 1.68], [5.76, 11.13, 5.88], [3.63, 8.24, 4.39], [8.99, 1.52, 9.43], [11.95, 10.44, 2.34], [6.34, 0.95, 12.1], [11.29, 8.66, 5.82], [3.46, 3.47, 5.31], [3.62, 5.07, 0.35], [10.02, 9.9, 7.38], [9.49, 3.11, 12.23], [11.03, 11.8, 10.36], [1.1, 0.38, 4.92], [8.48, 8.94, 1.02], [3.3, 10.57, 7.79], [3.7, 8.4, 1.99], [4.09, 4.88, 7.07], [6.12, 2.97, 0.48], [2.32, 2.51, 10.53], [0.65, 6.49, 11.33], [6.19, 6.75, 11.38], [8.83, 5.4, 8.74], [0.74, 2.03, 12.2], [8.07, 7.38, 9.87], [8.28, 0.82, 7.32], [1.43, 11.66, 9.7], [8.91, 2.1, 3.24], [0.33, 9.42, 0.55], [6.75, 2.06, 4.19], [2.26, 7.61, 10.03], [1.98, 11.14, 4.18], [7.36, 2.74, 6.34], [3.43, 10.72, 2.32], [8.57, 9.06, 3.39], [1.31, 7.82, 3.99], [6.2, 4.32, 11.26], [11.7, 12.7, 1.78], [1.29, 3.88, 8.97], [11.36, 2.43, 6.65], [1.04, 9.37, 8.89], [0.9, 2.99, 6.89], [6.38, 8.38, 4.05], [8.21, 3.39, 1.45], [5.94, 6.08, 3.08], [11.37, 9.72, 9.37], [8.03, 12.26, 0.22]]}}, "density": {"method": "It's an input.", "g_per_cm3": 2.27}, "pressure": {"method": "The static pressure at that density, in r²SCAN+rVV10 by our DFT code.", "known_error": "It was within 1.5 GPa of VASP's in 19 films. It depends on the quench, and isn't a prediction of a deposited film's stress.", "gpa": 0.6}, "thermal_conductivity": {"method": "Calculated by the harmonic theory of Allen and Feldman, in r²SCAN+rVV10 without spin, by our plane-wave PAW DFT code. That relaxed the cell's atoms again at its volume, to 0.003 eV/Å, and found its force constants by perturbation theory, at 500 eV and the k-point (¼, ¼, ¼). They were interpolated to 4×4×4 wavevectors. The long-ranged forces of the Born charges are left out in this cell, where the filled and empty levels at that k-point, which may be a defect's, lie within 0.5 eV, and the levels there are smeared by 0.05 eV. A mode's diffusivity sums its couplings to the others by the heat flux, and we gave that sum's delta function a Gaussian's standard deviation of 1.1 meV, which is four spacings of the lower half of the modes. The modes have Bose–Einstein statistics, and the structure is frozen at every temperature. Anharmonicity, the long free paths of sound waves, any electrons' heat and a film's interfaces are left out.", "known_error": "It failed its check, and can read far too low. For 17 films of silicon nitride, silicon and carbon at room temperature, it gave a median 0.7 of the measured value, and 0.4 to 1.0 for eight in ten. It told them apart no better than one constant does. Hydrogenated silicon came out at a third of the measured value, and a bulk diamond-like carbon at under a tenth. Three carbon films read 0.8 to 1.5 at room temperature, and 0.4 to 0.9 at 100 K.", "cautions": ["Some of these results are doubtful; see the notes after them."], "at_300_k_w_per_m_k": 0.725, "along_x_y_and_z_at_300_k_w_per_m_k": [0.705, 0.698, 0.773], "by_temperature_w_per_m_k": {"100 K": 0.443, "150 K": 0.577, "200 K": 0.652, "250 K": 0.697, "300 K": 0.725, "400 K": 0.756, "500 K": 0.772, "600 K": 0.78}, "notes_on_the_results": {"cautions": ["In this cell, halving or doubling the Gaussian changes the value at 300 K by 12%.", "In this cell, halving or doubling the Gaussian changes the value at 100 K by 18%."]}}, "run_times": ["r²SCAN+rVV10 relaxation, perturbation theory and Allen–Feldman sums in our DFT code (110 atoms): 1,618 s on 16 vCPUs (AMD EPYC)."]}